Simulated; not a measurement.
{"formula": "Ca2Cu5Al5", "space_group": "Pmmm", "property": "phonon-limited electrical resistivity", "method": {"name": "Harmonic phonons and their coupling to the electrons by linear response in r²SCAN, without spin–orbit coupling, and then the Boltzmann equation, whose result our own script scales to the converged plasma energy", "program": "dft", "known_error": "In our tests it gave 0.35 to 1.6 times the measured resistivities of 37 compounds, and typically 0.85 times."}, "notes": ["The mesh of phonons stands for a supercell 12 Å wide. The electrons' smearing of 0.4 eV, with which the phonons were calculated, can hide a weak charge-density wave. For the sums over the Fermi surface, the phonons and their coupling were interpolated onto a much denser mesh.", "The resistivity that is given without an axis is the inverse of the conductivity's mean over directions, the mean free path is a mean too, and the plasma energy a root mean square.", "In our tests on 20 superconductors, λ in r²SCAN was typically 1.5 times the value inferred from experiment."], "caution": "Some of these results are doubtful; see the notes after them.", "values": {"resistivity_300K_microohm_cm": 13, "resistivity_by_axis_300K_microohm_cm": {"a": 10, "b": 16, "c": 15}, "resistivity_rise_300K_percent_per_K": 0.38, "resistivity_77K_microohm_cm": 1.8, "resistivity_of_8nm_wire_along_best_of_three_axes_300K_microohm_cm": 18, "current_weighted_mean_free_path_300K_nm": 11, "drude_lifetime_300K_fs": 14, "electronic_thermal_conductivity_by_wiedemann_franz_300K_W_per_m_K": 55, "plasma_energy_eV": 5.2, "plasma_energy_by_axis_eV": {"a": 5.7, "b": 4.9, "c": 5.0}, "root_mean_square_fermi_speed_1e6_m_per_s": 0.67, "states_of_both_spins_at_fermi_level_per_eV_per_atom": 0.38, "electron_phonon_coupling_lambda": 0.33, "transport_electron_phonon_coupling": 0.33, "phonon_energy_below_which_half_of_the_transport_coupling_lies_meV": 21, "phonon_energy_below_which_half_of_the_resistivity_at_77K_lies_meV": 14}, "structure": {"cell": {"a": 4.078, "b": 5.324, "c": 9.104}, "sites": [["Ca", "1a", 0, 0, 0], ["Ca", "1g", 0, 0.5, 0.5], ["Cu", "1d", 0.5, 0, 0.5], ["Cu", "2q", 0, 0, 0.3389], ["Cu", "2r", 0, 0.5, 0.1679], ["Al", "1f", 0.5, 0.5, 0], ["Al", "4v", 0.5, 0.2498, 0.2603]], "relaxed_in": "r²SCAN", "starting_structure": "a guess, made by putting other elements into another crystal's structure, and relaxing or resizing it with learned potentials"}, "ground_state": {"method": "r²SCAN", "program": "dft", "energy_above_hull_meV_per_atom": 6, "magnetic_order": "none"}, "notes_on_the_results": {"notes": ["The density of states is averaged over much less than 0.1 eV, and a mean over that range differs from it.", "In μΩ cm, the resistivity is 1207 times the transport coupling, λ_tr, over the square of the plasma energy in eV, times 0.93 for how fully 300 K excites the phonons, and times 0.96 for the rest: the current favours the states that scatter least, and the bands change within kT of the Fermi level. The rise with temperature and the value at 77 K are by Ziman's formula, which at 77 K lay 10 to 80% above the full Boltzmann equation in our tests.", "The wire is a square one along a, the best of three directions at right angles, whose walls scatter every electron diffusely. Wires in other directions may differ: in our two tests on cubic metals, they gave up to 7% more in NiAl, and about twice as much in ReO₃.", "The mean free path isn't scaled to the converged plasma energy, and its convergence with the mesh for the Fermi surface wasn't checked. With an eighth of the points on the mesh for the Fermi surface, the resistivity comes out within 1%, and the wire's differs by 1%. The full mesh's density of states is within 3% of the converged one. The phonons' own mesh wasn't refined. At q = (0, 0, 0.5), q = (0, 0.5, 0.5), q = (0.5, 0, 0.5) and q = (0.5, 0.5, 0.5) in the reciprocal axes of the cell that is given, where a distortion would double the primitive cell, the phonons are merely interpolated, so an instability there could be missed."]}, "run_times": {"this_property": ["r²SCAN single point, 2 runs (12 atoms): 10 s (48 k-points) and 45 s (432 k-points) on 4 vCPUs (Intel Xeon).", "r²SCAN relaxation (12 atoms, 180 k-points, 3 steps): 12 s on 16 vCPUs (Intel Xeon).", "r²SCAN DFPT electron–phonon coupling with its ground state, Boltzmann resistivity and Eliashberg equations (12 atoms, 216 k-points, 8-point q-mesh, 4,096-point fine k- and q-mesh): 63 min on 60 vCPUs (Intel Xeon).", "Together these used 64 vCPU-hours."]}}